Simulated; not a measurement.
{"formula": "Cd2SnSiAs4", "space_group": "I-4", "property": "point defect", "of": {"defect": "Si on Sn's site"}, "method": {"name": "DD-RSH-CAM supercell at one k-point, with the atoms held where r²SCAN+rVV10 left them after a search in PBEsol, and corrected for its size", "program": "VASP 6.6.1, with our DFT code for the band gap and the permittivities, and pydefect 0.10.1 for the correction", "known_error": "This sort of defect wasn't checked systematically, but donors' levels deeper than 0.1 eV were 0.4 eV from measured ones on average, and anion vacancies' 0.2 eV."}, "notes": ["Charges from +2 to −2 were calculated, in a supercell of 48 atoms whose images lie 11.1 Å apart. There, at one mean-value k-point, away from Γ, VASP relaxed 15 defect structures with PBEsol, and then, with r²SCAN+rVV10, the best at each charge that the defect held. A relaxation stops, often at its first step in the second functional, once it is predicted to gain under 4 meV more in the first or 8 meV in the second, and that gain is counted. One that runs out of steps may have up to 50 meV left. The size correction (after Kumagai and Oba) uses a static permittivity of 15.1 to 15.3 by axis.", "An electron that might trap itself beside it wasn't sought. Only the nearest neighbours are listed, so longer bonds may be left out."], "caution": "The crystal's structure or ground state is in some doubt; see the notes after the results.", "values": {"host_band_gap_eV": 0.98, "stable_charges": [0], "transition_levels": []}, "structure": {"cell": {"a": 6, "c": 11.447}, "sites": [["Cd", "2a", 0, 0, 0], ["Cd", "2c", 0, 0.5, 0.25], ["Sn", "2b", 0, 0, 0.5], ["Si", "2d", 0, 0.5, 0.75], ["As", "8g", 0.2279, 0.2697, 0.6333]], "relaxed_in": "r²SCAN+rVV10", "starting_structure": "a calculated one, made by putting other elements into a structure from the Materials Project or the Crystallography Open Database and relaxing it with the learned potential PET-OMat"}, "ground_state": {"method": "r²SCAN+rVV10", "program": "our DFT code", "energy_above_hull_meV_per_atom": 2, "magnetic_order": "none"}, "notes_on_the_results": {"notes": ["VASP then ran DD-RSH-CAM on one of the defect's structures and on the perfect cell, with the atoms held. Those are the states that were stable in r²SCAN or might become so, and the hybrid hasn't tested any other charge. The valence-band top is the perfect cell's highest level, moved by r²SCAN's step from its k-point to the true top, and the gap of 1.0 eV is DD-RSH-CAM's by our DFT code. These values leave out spin–orbit coupling, which narrows the ground state's gap by 0.07 eV. DD-RSH-CAM's share of exact exchange falls from 100% at short range to 8% at long range, which is the inverse of the crystal's electronic permittivity, and is half way between at 0.4 Å.", "The defect is neutral at every Fermi level, with no level found in the gap. No positive state was found to be stable in the gap. No negative state was found to be stable in the gap.", "Counting from the valence-band top, the study from r²SCAN+rVV10's energies, in HSE06's gap of 0.9 eV, has no level in the gap.", "At a charge of 0, it has 4 As at 2.39 Å, where Sn had 4 As at 2.61 Å.", "The remaining notes are on the crystal's structure and ground state.", "At its size, the gap in r²SCAN+rVV10 is typically 20 to 40% too narrow, by our tests, and can be under half the real one."]}, "run_times": {"this_property": ["Our DFT code, r²SCAN DFPT permittivity and Born charges with their ground state (8 atoms, 200 k-points, further k-points of its own for the field's response): 2.1 min on 16 vCPUs (AMD EPYC).", "Our DFT code, RPA@r²SCAN dielectric matrix at one q-point with its ground state (8 atoms, 4 k-points, 860 empty bands, 150 eV screening cutoff): 14 s on 16 vCPUs (AMD EPYC).", "Our DFT code, DD-RSH-CAM single point (8 atoms, 75 k-points): 59 s on 16 vCPUs (AMD EPYC).", "Our DFT code, DD-RSH-CAM's screened stand-in single point with band energies (8 atoms, 75 k-points, bands at 3 k-points): 92 s on 16 vCPUs (AMD EPYC).", "Our DFT code, r²SCAN single point, 2 runs (8 atoms): 10 s (4×4×4 k-mesh) and 17 s (200 k-points) on 4 vCPUs (AMD EPYC).", "Our DFT code, r²SCAN single point with band energies, 3 runs (8 atoms, 5×5×5 k-mesh): from 9 s (bands at 4 k-points) to 34 s (bands at 97 k-points) on 4 vCPUs (AMD EPYC), summing to 54 s.", "Our DFT code, HSE06 single point with band energies (8 atoms, 75 k-points, bands at 3 k-points): 76 s on 16 vCPUs (AMD EPYC).", "Our DFT code, r²SCAN DFPT Γ-point phonons, permittivity and Born charges with their ground state (8 atoms, 200 k-points, further k-points of its own for the field's response): 2.5 min on 16 vCPUs (AMD EPYC).", "pydefect, finite-size charge corrections, 15 runs: 2 to 4 s each on 4 vCPUs (AMD EPYC), summing to 35 s.", "Its runs, timed or not, include those on the perfect crystal, and the semilocal search for the defect's structures."]}}